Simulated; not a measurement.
{"formula": "EuCu(SeO3)2", "space_group": "C2/c", "property": "orbital make-up of the electronic states", "method": {"name": "r²SCAN+U (U = 3 eV on Cu), with Löwdin's projections of the states", "program": "our DFT code", "known_error": "In our tests on eleven compounds of Cr to Ni, VASP's U, which acts on other orbitals than our DFT code's, gave the d states 1 to 9 points more of the valence edge, in one made the lowest empty state another band's, and moved the d states' centre up by up to 0.4 eV and the anion's p down by up to 0.6 in the five where those were compared, while another choice of orbitals often changes a share by 10 to 60% of itself."}, "notes": ["Our DFT code projects the states on free atoms' orbitals, made orthogonal by Löwdin's method, and our own script averages over energy, so counts and shares are approximate.", "A shell's centre is the mean energy of the middle 80% of its filled states, over all its element's atoms, and its marks are the means around their 10% and 90% points. Its count includes its share of the bonds, so a formally empty shell has one too.", "What a shell has below the lowest energy that is counted, as in the 2s bands of N, O and F, is left out, so its count can be short.", "Energies are from the Fermi level, and states are counted down to −12 eV. A shell may have gaps between its marks, so its centre is a mean and needn't be a level. Weight in a distant band can pull a mark far out, and the centre too.", "The U lowers the filled states of the shell that it acts on and raises the empty ones, so these figures depend on its size.", "Densities of states are of both spins, and are converged to about 5%, except beside narrow peaks and in dips. Those at the Fermi level are averaged over about 0.1 eV, so beside a steep edge they take in its tail.", "The rest of the states lies in shells that aren't named, such as most elements' outer s, or in no orbital, as between the atoms. Most metals' empty p shells aren't projected on, so their neighbours' counts and shares take in part of that weight.", "The d shell of Eu is wide enough to take in part of the neighbours' states, so its weight in the filled states and at the Fermi level can be too high.", "These states are calculated without spin–orbit coupling, which would split Eu 4f and Se 4p.", "The remaining notes are on the crystal's structure and ground state.", "r²SCAN can make the volume of a compound of divalent Eu 5% too small.", "r²SCAN+U can choose the wrong magnetic order, or give one to a crystal that really has none."], "caution": "The crystal's structure or ground state is in some doubt; see the notes after the results.", "values": {"filled_shells": {"Eu 5d": {"electrons_per_atom": 0.9, "centre_eV": -5.15, "lower_mark_eV": -8.0, "upper_mark_eV": -2.8}, "Eu 4f": {"electrons_per_atom": 6.6, "centre_eV": -0.61, "lower_mark_eV": -0.9, "upper_mark_eV": -0.3}, "Cu 3d": {"electrons_per_atom": 9.5, "centre_eV": -3.72, "lower_mark_eV": -5.6, "upper_mark_eV": -2.1}, "Se 4p": {"electrons_per_atom": 2.1, "centre_eV": -6.91, "lower_mark_eV": -8.2, "upper_mark_eV": -3.1}, "O 2p": {"electrons_per_atom": 4.7, "centre_eV": -4.73, "lower_mark_eV": -7.7, "upper_mark_eV": -2.7}}, "states_at_the_fermi_level_per_eV_per_atom": 0.67, "mean_states_per_eV_per_atom_in_ranges_from_the_fermi_level": {"−1.5 to 0 eV": 0.47, "−0.3 to 0 eV": 0.34, "0 to 0.3 eV": 0.33, "0 to 1.5 eV": 0.066}, "shares_at_the_fermi_level_percent": {"Eu 4f": 66, "Cu 3d": 21, "O 2p": 9, "Se 4p": 1, "the rest": 2}, "states_at_the_fermi_level_per_eV_per_atom_of_its_element": {"Eu 5d": 0.03, "Eu 4f": 4.46, "Cu 3d": 1.44, "Se 4p": 0.019, "O 2p": 0.1}}, "structure": {"cell": {"a": 7.844, "b": 5.237, "c": 14.435, "beta": 91.84}, "sites": [["Eu", "4e", 0, 0.0677, 0.25], ["Cu", "4a", 0, 0, 0], ["Se", "8f", 0.1471, 0.5011, 0.4033], ["O", "8f", 0.05, 0.2092, 0.8877], ["O", "8f", 0.024, 0.2968, 0.0908], ["O", "8f", 0.2058, 0.4312, 0.2946]], "relaxed_in": "r²SCAN+U (U = 3 eV on Cu)", "starting_structure": "a calculated one from the Open Quantum Materials Database"}, "ground_state": {"method": "r²SCAN+U", "program": "our DFT code", "energy_above_hull_meV_per_atom": 1, "magnetic_order": "ferrimagnetic", "kind_of_order_is_decided_in_this_method": false}, "notes_on_the_results": {"notes": ["Within 1.5 eV of the Fermi level the density of states, per eV and atom and averaged over about 0.1 eV, is highest (1.52) at −0.45 eV. It stays above half of that from −0.53 to −0.33 eV. Within 1.5 eV of the Fermi level it is lowest (0.000) at +1.25 eV.", "The remaining notes are on the crystal's structure and ground state.", "The magnetic order is undecided, since the lowest states are too close to rank with confidence.", "The electrons with a U may settle in several states, and this is the lowest that a search found in this cell.", "r²SCAN puts europium's filled 4f states too high, which often closes a gap, and then makes its magnetic order unreliable. In that functional the crystal's electrons nearly fill whole bands, so the real one may well be a semiconductor."]}, "run_times": {"this_property": ["Our DFT code, r²SCAN+U single point with density of states (20 atoms, 192 k-points, 1,125-point k-mesh for the density of states, spin-polarised): 8.6 min on 16 vCPUs (Intel Xeon)."]}}